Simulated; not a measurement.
{"formula": "SrAg3Zn2", "space_group": "Cmcm", "property": "Bader charges", "method": {"name": "r²SCAN, with Bader's analysis of the density", "program": "our DFT code", "known_error": "In our tests on over 100 crystals, our DFT code's and VASP's mean charges of an element differed by 0.01 e in the median, and by about 0.3 e at most, in perchlorates, where our DFT code's match a calculation with all the electrons."}, "notes": ["Sites are numbered by element in the order of the structure's list, and are given only where an element's atoms differ by 0.05 e or more.", "A Bader charge is not an oxidation state: in a salt it's usually smaller, and in an alloy it also counts how the atoms share the space.", "Our own script averages the atoms' charges, and gives any maximum of the density on a bond between two like atoms of a non-metal or metalloid to those atoms.", "Electrons between the atoms, as in an electride, count as an atom's unless the density has a maximum there."], "structure": {"cell": {"a": 10.567, "b": 8.979, "c": 5.291}, "sites": [["Sr", "4c", 0, 0.1816, 0.25], ["Ag", "4c", 0, 0.5577, 0.25], ["Ag", "8g", 0.1916, 0.769, 0.25], ["Zn", "8e", 0.2785, 0, 0]], "relaxed_in": "r²SCAN", "starting_structure": "a calculated one from the Alexandria database"}, "values": {"mean_charges_e": {"Sr": 1.41, "Ag": -0.5, "Zn": 0.05}, "charges_of_unlike_sites_e": {"Ag1": -0.41, "Ag2": -0.55}, "mean_basin_volumes_Å3": {"Sr": 21.2, "Ag": 23.5, "Zn": 17.0}}, "ground_state": {"method": "r²SCAN", "program": "our DFT code", "energy_above_hull_meV_per_atom": 10, "magnetic_order": "none"}, "run_times": {"this_property": ["Our DFT code, r²SCAN single point with Bader charges (12 atoms, 360 k-points): 10 s on 16 vCPUs (AMD EPYC)."]}}